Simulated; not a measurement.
{"formula": "Ra2CaOsO6", "space_group": "Fm-3m", "property": "optical response and colour of a metal", "method": {"name": "r²SCAN", "program": "dft", "known_error": "In our tests on 21 metals, its reflectance near 633 nm missed the measured one by 4 percentage points in the median, but by 19 to 28 in copper, TiN and AuAl₂, and in an earlier test by 38 in VN."}, "notes": ["The spectrum is that of independent particles, without local fields or spin–orbit coupling. The free electrons' damping isn't calculated, but taken as 0.1 eV. The transitions between bands are smeared by 0.1 eV, and their lifetimes, which would smooth peaks and dips, are left out.", "A reflectance is a flat surface's at normal incidence, and the colour is that of its mirror reflection in daylight. They and ε are means over polarisations. The film is free-standing and has that mean ε, and the sunlight is AM1.5G. The sphere is far smaller than the wavelength, and a value for a range is a mean over photon energy.", "These are the figures of the magnetic order that is given, and can change much with that order. The plasma energy and colour can be far off if the moments are false. Its magnetic order, with its orbitals, has less symmetry than the structure, and so adds to any difference between polarisations. Domains, or warmth, would average that part out.", "The lowest plasmon is taken as the first energy at which ε₁ rises through zero with an ε₂ under 2, or under 5 if that zero is sharp. The strongest peak of energy loss can lie far higher.", "The remaining notes are on the crystal's structure and ground state.", "Nearly all the compounds of Ra from which the hull is built are copies of like elements' compounds, so a missing competing phase is likelier than usual.", "Without a U, r²SCAN can turn an insulating oxide or halide with moments into a metal.", "The magnetic orders were compared without spin–orbit coupling, which is strong on Os, and can change which is lowest.", "r²SCAN can give a metal moments that are too large, or that the real one lacks, and can choose the wrong order."], "caution": "The crystal's structure or ground state is in some doubt; see the notes after the results.", "structure": {"cell": {"a": 8.461}, "sites": [["Ra", "8c", 0.25, 0.25, 0.25], ["Ca", "4a", 0, 0, 0], ["Os", "4b", 0.5, 0.5, 0.5], ["O", "24e", 0.2721, 0, 0]], "relaxed_in": "r²SCAN", "starting_structure": "a guess, made by putting other elements into another crystal's structure, with its cell estimated from like compounds, by learned potentials and a fit to DFT's volumes"}, "values": {"unscreened_plasma_energy_of_free_electrons_eV": 0.77, "polarisation_of_plasmon_and_onset": "in the direction in which the crystal conducts best", "lowest_plasmon_eV": 0.79, "interband_onset_eV": null, "width_of_clear_window_above_plasmon_eV": 0.26, "reflectance_percent": {"450 nm": 21, "550 nm": 18, "633 nm": 16, "650 nm": 15}, "permittivity_at_633_nm": {"ε1": 5.3, "ε2": 0.52}, "interband_ε2": {"0.5 eV": 0.86, "0.75 eV": 0.2, "1 eV": 1.4, "1.25 eV": 5.1, "1.5 eV": 0.56, "2 eV": 0.64, "3 eV": 3.7, "5 eV": 0.69}, "colour_CIELAB": {"L*": 49, "a*": -2, "b*": -6, "C*": 7}, "sunlight_absorbed_by_an_opaque_piece_percent": 79, "daylight_through_a_10_nm_film_percent": 84, "width_of_hyperbolic_range_eV": null, "absorption_of_a_small_sphere_in_water_um2_per_um3": {"400 to 700 nm": 4.8, "700 to 1350 nm": 4.2}, "mean_interband_ε2_from_800_to_2500_nm": 1.8}, "ground_state": {"method": "r²SCAN", "program": "dft", "energy_above_hull_meV_per_atom": 0, "magnetic_order": "antiferromagnetic"}, "notes_on_the_results": {"notes": ["The free electrons' plasma energy is 0.77 eV (0.9 at 45° from c, 0.9 at 35° from a and 0.2 at 55° from c). The plasmon is given for light polarised in the direction in which the crystal conducts best. With the transitions between bands, the lowest plasmon lies at 0.79 eV, where that polarisation's ε₁ rises through zero and ε₂, with the free electrons' part, is 0.21.", "Up to 8 eV, the mean ε₂ of the transitions between bands has 5 peaks, of which the lowest in energy and the most prominent are 6.1 at 1.2 eV, 6.0 at 3.7 eV, 0.72 at 4.9 eV and 6.2 at 7.6 eV. For light polarised in the direction in which the crystal conducts best, the ε₂ of the transitions between bands is already over 1 at 0.3 eV, the lowest energy that is looked at, so no onset is given. But it falls under 1 higher up. Counting only energies below 5 eV, it stays there longest from 1.38 eV, and that stretch ends at 2.26 eV. It stays under 1 from the plasmon up to 1.05 eV, which is a clear window of 0.26 eV.", "Between 0.5 and 5 eV, a small sphere of it in water absorbs with its most prominent peak at 0.65 eV, where its cross-section for each volume is 108 μm² per μm³ and ε is −3.5 + 0.43i for the polarisation that absorbs most. The sphere's plasmon needs ε₁ near −3.5 and a small ε₂.", "From 0.3 eV, the lowest energy that is looked at, to 0.77 eV the crystal is hyperbolic: ε₁ is negative for one polarisation and positive for another, and in both larger in size than ε₂. The loss matters least at 0.64 eV, where ε is −3.9 + 0.46i at 35° from a and 8.5 + 0.11i at 55° from c. Its upper end is set by the negative ε₁, and just beyond it ε is −0.12 + 0.21i at 44° from c.", "The order of its spins splits polarisations that the structure makes alike, so its contrast between polarisations and any hyperbolic range may owe something to that order, and aren't given as values.", "The remaining notes are on the crystal's structure and ground state.", "The Os ions lie on a symmetry axis and, by a rough count from the net moment, may have their d level partly filled. Uniform strains that split it led to no clearly lower state, but no run started from a Jahn–Teller distortion that alternates from ion to ion. So r²SCAN could have missed a gap that needs such a distortion, or an order of the orbitals or charges.", "In its magnetic order, a distortion shifts atoms by up to 0.01 Å, which is averaged out in the structure that is given.", "Spin–orbit coupling takes the ground state's density of states at the Fermi level from 0.53 to 0.41 per eV per atom."]}, "run_times": {"this_property": ["r²SCAN single point with independent-particle optics (20 atoms, 432 k-points, 132 empty bands, k·p interpolation between the k-points, spin-polarised): 2.6 h on 16 vCPUs (Intel Xeon)."]}}